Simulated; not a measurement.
{"formula": "Mg4CuAu2", "space_group": "R-3m", "property": "orbital make-up of the electronic states", "method": {"name": "r²SCAN, with Löwdin's projections of the states", "program": "our DFT code", "known_error": "In our tests on 61 crystals, our DFT code and VASP agreed within 0.05 eV on a centre and 1 point on a share nine times in ten, but another choice of orbitals often changes a share by 10 to 60% of itself, and typically moves a centre by 0.1 eV, or by 0.3 for an early metal's d and 0.7 for a metal's p."}, "notes": ["Our DFT code projects the states on free atoms' orbitals, made orthogonal by Löwdin's method, and our own script averages over energy, so counts and shares are approximate.", "A shell's centre is the mean energy of the middle 80% of its filled states, over all its element's atoms, and its marks are the means around their 10% and 90% points. Its count includes its share of the bonds, so a formally empty shell has one too.", "Energies are from the Fermi level, and states are counted down to −12 eV. A shell may have gaps between its marks, so its centre is a mean and needn't be a level. Weight in a distant band can pull a mark far out, and the centre too.", "Densities of states are of both spins, and are converged to about 5%, except beside narrow peaks and in dips. Those at the Fermi level are averaged over about 0.1 eV, so beside a steep edge they take in its tail.", "These states are calculated without spin–orbit coupling, which would split Au 5d."], "caution": "Some of these results are doubtful; see the notes after them.", "structure": {"cell": {"a": 4.536, "c": 21.72}, "sites": [["Mg", "6c", 0, 0, 0.127], ["Mg", "6c", 0, 0, 0.3791], ["Cu", "3a", 0, 0, 0], ["Au", "6c", 0, 0, 0.2534]], "relaxed_in": "r²SCAN", "starting_structure": "a calculated one from the Alexandria database"}, "values": {"filled_shells": {"Cu 3d": {"electrons_per_atom": 9.9, "centre_eV": -3.03, "lower_mark_eV": -3.8, "upper_mark_eV": -2.6}, "Au 5d": {"electrons_per_atom": 9.8, "centre_eV": -5.3, "lower_mark_eV": -5.8, "upper_mark_eV": -4.6}}, "states_at_the_fermi_level_per_eV_per_atom": 0.28, "mean_states_per_eV_per_atom_in_ranges_from_the_fermi_level": {"−1.5 to 0 eV": 0.31, "−0.3 to 0 eV": 0.28, "0 to 0.3 eV": 0.3, "0 to 1.5 eV": 0.29}, "shares_at_the_fermi_level_percent": {"Au 5d": 3, "Cu 3d": 3, "the rest": 94}, "states_at_the_fermi_level_per_eV_per_atom_of_its_element": {"Cu 3d": 0.057, "Au 5d": 0.032}}, "ground_state": {"method": "r²SCAN", "program": "our DFT code", "energy_above_hull_meV_per_atom": 25, "magnetic_order": "none"}, "notes_on_the_results": {"notes": ["Within 1.5 eV of the Fermi level the density of states, per eV and atom and averaged over about 0.1 eV, is highest (0.36) at −0.50 eV. Within 1.5 eV of the Fermi level it is lowest (0.28) at −0.10 eV.", "The rest of the states lies in shells that aren't named, such as most elements' outer s, or in no orbital, as between the atoms. At the Fermi level it is so large that the named shells are a poor description. Most metals' empty p shells aren't projected on, so their neighbours' counts and shares take in part of that weight."]}, "run_times": {"this_property": ["Our DFT code, r²SCAN single point with density of states (7 atoms, 9×9×9 k-mesh, 17×17×17 k-mesh for the density of states): 18 s on 16 vCPUs (AMD EPYC)."]}}